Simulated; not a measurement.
{"formula": "Hg4CdTeSe4", "space_group": "I-4m2", "property": "a calculation that gave no result", "of": {"calculation": "the study of a defect", "settings": {"put": "vacancy", "on": "Se", "light": true}}, "method": {"name": "the study of a defect, for the crystal as relaxed in r²SCAN+rVV10", "program": "dft"}, "caution": "The crystal's structure or ground state is in some doubt; see the notes after the results.", "structure": {"cell": {"a": 4.404, "c": 30.912}, "sites": [["Hg", "4e", 0, 0, 0.1942], ["Hg", "4e", 0, 0, 0.4037], ["Cd", "2a", 0, 0, 0], ["Te", "2c", 0, 0.5, 0.25], ["Se", "4f", 0, 0.5, 0.0476], ["Se", "4f", 0, 0.5, 0.6452]], "relaxed_in": "r²SCAN+rVV10", "starting_structure": "a calculated one, made by putting other elements into a structure from the Materials Project or the Crystallography Open Database and relaxing it with the learned potential PET-OMat"}, "ground_state": {"method": "r²SCAN+rVV10", "program": "dft", "energy_above_hull_meV_per_atom": 23, "magnetic_order": "none"}, "notes_on_the_results": {"notes": ["The crystal has no gap in HSE06, so its defects have no levels.", "The remaining notes are on the crystal's structure and ground state.", "The ground state's bands, in r²SCAN+rVV10, touch or overlap only slightly, and that functional can close a real gap."]}, "run_times": {"this_calculation": ["r²SCAN single point, 2 runs (10 atoms): 15 s (49 k-points) and 42 s (288 k-points) on 4 vCPUs (AMD EPYC).", "r²SCAN single point with band energies, 2 runs (10 atoms, 243 k-points): 33 s (bands at 245 k-points) and 35 s (bands at 91 k-points) on 16 vCPUs (AMD EPYC).", "r²SCAN single point with band energies (10 atoms, 243 k-points, bands at 3 k-points): 24 s on 4 vCPUs (AMD EPYC).", "HSE06 single point with band energies (10 atoms, 49 k-points, bands at 1 k-point): 88 s on 16 vCPUs (AMD EPYC).", "Together these used 47 vCPU-minutes."]}}